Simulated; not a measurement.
{"material": "amorphous Y₀.₆In₀.₄O₁.₅ on 4H-SiC", "family": "amorphous insulators on GaN and silicon carbide", "design": {"channel": "4H-SiC", "host": "Y", "guest": "In", "share": 0.4, "nitrogen": 0}, "what": "one periodic stack of amorphous Y₀.₆In₀.₄O₁.₅ and 4H-SiC(0001), with two interfaces", "formula": "In16Y24C120H24O72Si120", "method": "Quenched from the melt with the learned potential PET-MAD, and partly relaxed in r²SCAN with the channel's inner planes held. The barriers use this stack's line-up, HSE06 edges for the channel, and dielectric-dependent PBE0 edges for the vibrating glass. The channel is two mirrored halves, whose backs are capped with hydrogen and face each other across a gap.", "check_against_measurements": {"summary": "Barriers for holes were compared with 18 photoemission values from three groups, mostly of simple oxides on GaN. A change of insulator within one group's values was 0.63 eV off, against 1.03 eV for predicting no change, but among the metal oxides alone it was hardly better than predicting no change. Barriers for electrons failed the same check (1.6 eV off, no better than no change), and oxynitrides, the interface's own dipole and the other properties are unchecked.", "properties": {"barrier for holes": {"bar": "missed, with an error in a change of 0.63 eV, where 0.5 was allowed and predicting no change gives 1.03", "least_change_taken_as_resolved": "0.65 eV"}}, "failed": {"barrier for electrons": "an error in a change of 1.63 eV, against a bar of 0.50 and 1.60 for predicting no change"}}, "known_limit": "Against 12 measured cases on GaN and SiC, ten of this method's conduction edges were within about 0.8 eV, as often high as low. MgO's was about 3 eV too low, and that of an oxide of Al and Ti 1.5 eV too high. So a change in the barrier for electrons between insulators was no better than predicting none.", "caveats": ["By our own rule, a cell is partly crystallised if its cations' strongest Bragg peak is over half a perfect crystal's. Glassy ones have 0.15 to 0.4 of it, and some lie between.", "The hybrid's gaps of these glasses can miss those of real films by about 2 eV either way. Silica's is 9.9 eV against a measured 8.9 (Afanas'ev and Stesmans, 2000), and MgO's barriers on GaN are 2.3 eV for holes and 0.1 for electrons, against a measured 1.2 and 2.8 (Supardan and colleagues, 2019)."], "quench_ps": 13.8, "partly_crystallised": false, "strongest_bragg_peak_of_the_cations": 0.326, "barriers_ev": {"electrons": -0.755, "holes": 1.841}, "r2scan_gap_at_one_k_point_ev": 0.014, "largest_force_left_ev_angstrom": 0.101, "structure_from_learned_potential": {"lattice_angstrom": [[9.228, 5.328, 0.0], [-9.228, 5.328, 0.0], [0.0, 0.0, 46.7]], "sites_fractional": [["Si", 0.9986, 0.5003, 0.5888], ["Si", 0.1689, 0.8313, 0.5869], ["Si", 0.003, 0.9964, 0.5868], ["Si", 0.1676, 0.3305, 0.5875], ["Si", 0.3306, 0.6657, 0.5879], ["Si", 0.3331, 0.1646, 0.5888], ["Si", 0.5013, 0.5053, 0.5879], ["Si", 0.663, 0.8373, 0.5869], ["Si", 0.5056, 0.0092, 0.5867], ["Si", 0.6664, 0.3383, 0.5886], ["Si", 0.8334, 0.6706, 0.5871], ["Si", 0.8376, 0.1646, 0.5858], ["C", 0.1644, 0.6634, 0.5736], ["C", 0.3345, 0.0014, 0.5736], ["C", 0.1681, 0.1656, 0.5736], ["C", 0.3328, 0.5001, 0.5739], ["C", 0.4964, 0.8354, 0.5734], ["C", 0.4989, 0.3345, 0.5746], ["C", 0.6668, 0.6703, 0.5735], ["C", 0.8354, 0.9978, 0.5729], ["C", 0.6727, 0.1736, 0.5733], ["C", 0.8336, 0.5023, 0.5745], ["C", 0.0021, 0.832, 0.573], ["C", 0.0026, 0.3357, 0.5739], ["Si", 0.166, 0.6657, 0.5333], ["Si", 0.3334, 0.0004, 0.5333], ["Si", 0.1672, 0.1666, 0.5333], ["Si", 0.3332, 0.5, 0.5335], ["Si", 0.4989, 0.8334, 0.5332], ["Si", 0.4996, 0.3333, 0.5338], ["Si", 0.6666, 0.6672, 0.5333], ["Si", 0.8337, 0.9992, 0.5329], ["Si", 0.6677, 0.1683, 0.5332], ["Si", 0.8334, 0.5002, 0.5337], ["Si", 0.0003, 0.833, 0.533], ["Si", 0.0007, 0.3344, 0.5334], ["C", 0.1667, 0.5, 0.5195], ["C", 0.3333, 0.8333, 0.5195], ["C", 0.1667, 1.0, 0.5195], ["C", 0.3333, 0.3333, 0.5195], ["C", 0.5, 0.6667, 0.5195], ["C", 0.5, 0.1667, 0.5195], ["C", 0.6667, 0.5, 0.5195], ["C", 0.8333, 0.8333, 0.5195], ["C", 0.6667, 1.0, 0.5195], ["C", 0.8333, 0.3333, 0.5195], ["C", 0.0, 0.6667, 0.5195], ["C", 0.0, 0.1667, 0.5195], ["Si", 0.1667, 0.5, 0.479], ["Si", 0.3333, 0.8333, 0.479], ["Si", 0.1667, 1.0, 0.479], ["Si", 0.3333, 0.3333, 0.479], ["Si", 0.5, 0.6667, 0.479], ["Si", 0.5, 0.1667, 0.479], ["Si", 0.6667, 0.5, 0.479], ["Si", 0.8333, 0.8333, 0.479], ["Si", 0.6667, 1.0, 0.479], ["Si", 0.8333, 0.3333, 0.479], ["Si", 0.0, 0.6667, 0.479], ["Si", 0.0, 0.1667, 0.479], ["C", 0.1667, 0.6667, 0.4655], ["C", 0.3333, 0.0, 0.4655], ["C", 0.1667, 0.1667, 0.4655], ["C", 0.3333, 0.5, 0.4655], ["C", 0.5, 0.8333, 0.4655], ["C", 0.5, 0.3333, 0.4655], ["C", 0.6667, 0.6667, 0.4655], ["C", 0.8333, 0.0, 0.4655], ["C", 0.6667, 0.1667, 0.4655], ["C", 0.8333, 0.5, 0.4655], ["C", 0.0, 0.8333, 0.4655], ["C", 0.0, 0.3333, 0.4655], ["Si", 0.1667, 0.6667, 0.4251], ["Si", 0.3333, 0.0, 0.4251], ["Si", 0.1667, 0.1667, 0.4251], ["Si", 0.3333, 0.5, 0.4251], ["Si", 0.5, 0.8333, 0.4251], ["Si", 0.5, 0.3333, 0.4251], ["Si", 0.6667, 0.6667, 0.4251], ["Si", 0.8333, 0.0, 0.4251], ["Si", 0.6667, 0.1667, 0.4251], ["Si", 0.8333, 0.5, 0.4251], ["Si", 0.0, 0.8333, 0.4251], ["Si", 0.0, 0.3333, 0.4251], ["C", 1.0, 0.5, 0.4117], ["C", 0.1667, 0.8333, 0.4117], ["C", 0.0, 0.0, 0.4117], ["C", 0.1667, 0.3333, 0.4117], ["C", 0.3333, 0.6667, 0.4117], ["C", 0.3333, 0.1667, 0.4117], ["C", 0.5, 0.5, 0.4117], ["C", 0.6667, 0.8333, 0.4117], ["C", 0.5, 1.0, 0.4117], ["C", 0.6667, 0.3333, 0.4117], ["C", 0.8333, 0.6667, 0.4117], ["C", 0.8333, 0.1667, 0.4117], ["Si", 1.0, 0.5, 0.3712], ["Si", 0.1667, 0.8333, 0.3712], ["Si", 0.0, 0.0, 0.3712], ["Si", 0.1667, 0.3333, 0.3712], ["Si", 0.3333, 0.6667, 0.3712], ["Si", 0.3333, 0.1667, 0.3712], ["Si", 0.5, 0.5, 0.3712], ["Si", 0.6667, 0.8333, 0.3712], ["Si", 0.5, 1.0, 0.3712], ["Si", 0.6667, 0.3333, 0.3712], ["Si", 0.8333, 0.6667, 0.3712], ["Si", 0.8333, 0.1667, 0.3712], ["C", 0.1667, 0.6667, 0.3576], ["C", 0.3333, 0.0, 0.3576], ["C", 0.1667, 0.1667, 0.3576], ["C", 0.3333, 0.5, 0.3576], ["C", 0.5, 0.8333, 0.3576], ["C", 0.5, 0.3333, 0.3576], ["C", 0.6667, 0.6667, 0.3576], ["C", 0.8333, 0.0, 0.3576], ["C", 0.6667, 0.1667, 0.3576], ["C", 0.8333, 0.5, 0.3576], ["C", 0.0, 0.8333, 0.3576], ["C", 0.0, 0.3333, 0.3576], ["H", 0.1667, 0.6667, 0.3347], ["H", 0.3333, 0.0, 0.3347], ["H", 0.1667, 0.1667, 0.3347], ["H", 0.3333, 0.5, 0.3347], ["H", 0.5, 0.8333, 0.3347], ["H", 0.5, 0.3333, 0.3347], ["H", 0.6667, 0.6667, 0.3347], ["H", 0.8333, 0.0, 0.3347], ["H", 0.6667, 0.1667, 0.3347], ["H", 0.8333, 0.5, 0.3347], ["H", 0.0, 0.8333, 0.3347], ["H", 0.0, 0.3333, 0.3347], ["Si", 0.0046, 0.5068, 0.9988], ["Si", 0.1651, 0.8392, 0.0004], ["Si", 0.9956, 1.0, 0.0008], ["Si", 0.1686, 0.3351, 0.9967], ["Si", 0.3324, 0.6705, 0.9992], ["Si", 0.331, 0.1674, 0.0002], ["Si", 0.5002, 0.5052, 0.9992], ["Si", 0.6659, 0.8399, 0.0008], ["Si", 0.4966, 0.0028, 0.9999], ["Si", 0.6675, 0.3343, 0.0004], ["Si", 0.8333, 0.6664, 0.9992], ["Si", 0.8349, 0.1739, 0.999], ["C", 0.1677, 0.6719, 0.0135], ["C", 0.3326, 0.0035, 0.0142], ["C", 0.1652, 0.1686, 0.0133], ["C", 0.3329, 0.5025, 0.0126], ["C", 0.4983, 0.836, 0.0136], ["C", 0.4999, 0.3367, 0.0129], ["C", 0.6674, 0.6709, 0.0128], ["C", 0.8317, 0.0054, 0.0139], ["C", 0.6662, 0.1682, 0.0137], ["C", 0.8347, 0.5015, 0.0133], ["C", 0.9964, 0.8332, 0.0141], ["C", 0.0032, 0.3382, 0.0121], ["Si", 0.1668, 0.6673, 0.0536], ["Si", 0.3332, 0.0006, 0.054], ["Si", 0.1664, 0.1675, 0.0534], ["Si", 0.3328, 0.5001, 0.0531], ["Si", 0.4995, 0.8336, 0.0537], ["Si", 0.4998, 0.3339, 0.0535], ["Si", 0.6669, 0.6674, 0.0535], ["Si", 0.833, 0.0013, 0.0539], ["Si", 0.6668, 0.1668, 0.0537], ["Si", 0.834, 0.5003, 0.0536], ["Si", 0.9992, 0.8329, 0.0539], ["Si", 0.001, 0.3342, 0.0529], ["C", 0.1667, 0.5, 0.0673], ["C", 0.3333, 0.8333, 0.0673], ["C", 0.1667, 1.0, 0.0673], ["C", 0.3333, 0.3333, 0.0673], ["C", 0.5, 0.6667, 0.0673], ["C", 0.5, 0.1667, 0.0673], ["C", 0.6667, 0.5, 0.0673], ["C", 0.8333, 0.8333, 0.0673], ["C", 0.6667, 1.0, 0.0673], ["C", 0.8333, 0.3333, 0.0673], ["C", 0.0, 0.6667, 0.0673], ["C", 0.0, 0.1667, 0.0673], ["Si", 0.1667, 0.5, 0.1078], ["Si", 0.3333, 0.8333, 0.1078], ["Si", 0.1667, 1.0, 0.1078], ["Si", 0.3333, 0.3333, 0.1078], ["Si", 0.5, 0.6667, 0.1078], ["Si", 0.5, 0.1667, 0.1078], ["Si", 0.6667, 0.5, 0.1078], ["Si", 0.8333, 0.8333, 0.1078], ["Si", 0.6667, 1.0, 0.1078], ["Si", 0.8333, 0.3333, 0.1078], ["Si", 0.0, 0.6667, 0.1078], ["Si", 0.0, 0.1667, 0.1078], ["C", 0.1667, 0.6667, 0.1213], ["C", 0.3333, 0.0, 0.1213], ["C", 0.1667, 0.1667, 0.1213], ["C", 0.3333, 0.5, 0.1213], ["C", 0.5, 0.8333, 0.1213], ["C", 0.5, 0.3333, 0.1213], ["C", 0.6667, 0.6667, 0.1213], ["C", 0.8333, 0.0, 0.1213], ["C", 0.6667, 0.1667, 0.1213], ["C", 0.8333, 0.5, 0.1213], ["C", 0.0, 0.8333, 0.1213], ["C", 0.0, 0.3333, 0.1213], ["Si", 0.1667, 0.6667, 0.1618], ["Si", 0.3333, 0.0, 0.1618], ["Si", 0.1667, 0.1667, 0.1618], ["Si", 0.3333, 0.5, 0.1618], ["Si", 0.5, 0.8333, 0.1618], ["Si", 0.5, 0.3333, 0.1618], ["Si", 0.6667, 0.6667, 0.1618], ["Si", 0.8333, 0.0, 0.1618], ["Si", 0.6667, 0.1667, 0.1618], ["Si", 0.8333, 0.5, 0.1618], ["Si", 0.0, 0.8333, 0.1618], ["Si", 0.0, 0.3333, 0.1618], ["C", 1.0, 0.5, 0.1751], ["C", 0.1667, 0.8333, 0.1751], ["C", 0.0, 0.0, 0.1751], ["C", 0.1667, 0.3333, 0.1751], ["C", 0.3333, 0.6667, 0.1751], ["C", 0.3333, 0.1667, 0.1751], ["C", 0.5, 0.5, 0.1751], ["C", 0.6667, 0.8333, 0.1751], ["C", 0.5, 1.0, 0.1751], ["C", 0.6667, 0.3333, 0.1751], ["C", 0.8333, 0.6667, 0.1751], ["C", 0.8333, 0.1667, 0.1751], ["Si", 1.0, 0.5, 0.2157], ["Si", 0.1667, 0.8333, 0.2157], ["Si", 0.0, 0.0, 0.2157], ["Si", 0.1667, 0.3333, 0.2157], ["Si", 0.3333, 0.6667, 0.2157], ["Si", 0.3333, 0.1667, 0.2157], ["Si", 0.5, 0.5, 0.2157], ["Si", 0.6667, 0.8333, 0.2157], ["Si", 0.5, 1.0, 0.2157], ["Si", 0.6667, 0.3333, 0.2157], ["Si", 0.8333, 0.6667, 0.2157], ["Si", 0.8333, 0.1667, 0.2157], ["C", 0.1667, 0.6667, 0.2292], ["C", 0.3333, 0.0, 0.2292], ["C", 0.1667, 0.1667, 0.2292], ["C", 0.3333, 0.5, 0.2292], ["C", 0.5, 0.8333, 0.2292], ["C", 0.5, 0.3333, 0.2292], ["C", 0.6667, 0.6667, 0.2292], ["C", 0.8333, 0.0, 0.2292], ["C", 0.6667, 0.1667, 0.2292], ["C", 0.8333, 0.5, 0.2292], ["C", 0.0, 0.8333, 0.2292], ["C", 0.0, 0.3333, 0.2292], ["H", 0.1667, 0.6667, 0.2521], ["H", 0.3333, 0.0, 0.2521], ["H", 0.1667, 0.1667, 0.2521], ["H", 0.3333, 0.5, 0.2521], ["H", 0.5, 0.8333, 0.2521], ["H", 0.5, 0.3333, 0.2521], ["H", 0.6667, 0.6667, 0.2521], ["H", 0.8333, 0.0, 0.2521], ["H", 0.6667, 0.1667, 0.2521], ["H", 0.8333, 0.5, 0.2521], ["H", 0.0, 0.8333, 0.2521], ["H", 0.0, 0.3333, 0.2521], ["O", 0.8473, 0.1532, 0.6201], ["O", 0.3137, 0.4141, 0.6808], ["O", 0.1505, 0.5426, 0.701], ["O", 0.992, 0.4952, 0.6248], ["O", 0.2295, 0.1567, 0.8577], ["O", 0.9163, 0.3532, 0.8949], ["Y", 0.471, 0.0517, 0.7123], ["In", 0.7442, 0.7468, 0.939], ["O", 0.6071, 0.0592, 0.6787], ["O", 0.1598, 0.6968, 0.764], ["O", 0.8423, 0.9374, 0.6756], ["O", 0.8263, 0.6511, 0.9642], ["In", 0.6599, 0.0221, 0.9422], ["O", 0.4993, 0.4761, 0.8346], ["O", 0.0128, 0.523, 0.964], ["O", 0.9232, 0.6967, 0.8024], ["O", 0.8476, 0.4553, 0.8472], ["In", 0.9856, 0.8097, 0.8866], ["O", 0.1368, 0.7994, 0.8545], ["Y", 0.7149, 0.8789, 0.8798], ["Y", 0.7398, 0.2223, 0.6497], ["O", 0.897, 0.5756, 0.7346], ["O", 0.4997, 0.7138, 0.6747], ["In", 0.2957, 0.0031, 0.8673], ["Y", 0.9874, 0.9458, 0.7071], ["Y", 0.9375, 0.3317, 0.7134], ["O", 0.4907, 0.0024, 0.9653], ["Y", 0.1729, 0.4777, 0.6532], ["O", 0.6482, 0.8457, 0.6211], ["O", 0.6662, 0.0387, 0.8998], ["In", 0.143, 0.7684, 0.8078], ["O", 0.5054, 0.512, 0.9638], ["O", 0.0007, 0.7667, 0.6804], ["O", 0.6916, 0.1863, 0.8136], ["O", 0.5734, 0.6872, 0.9101], ["O", 0.1763, 0.3203, 0.8023], ["O", 0.2314, 0.9651, 0.7269], ["O", 0.8207, 0.4059, 0.683], ["O", 0.1813, 0.334, 0.9621], ["Y", 0.3441, 0.5334, 0.9298], ["Y", 0.7669, 0.3304, 0.7777], ["In", 0.2664, 0.2615, 0.7149], ["O", 0.6874, 0.2479, 0.7353], ["O", 0.6672, 0.3329, 0.9655], ["Y", 0.1357, 0.7309, 0.7168], ["O", 0.4989, 0.1683, 0.8647], ["In", 0.2132, 0.9896, 0.7706], ["O", 0.8099, 0.7506, 0.8601], ["O", 0.6641, 0.5314, 0.6727], ["O", 0.6661, 0.3488, 0.6239], ["O", 0.6684, 0.6682, 0.7388], ["In", 0.3796, 0.606, 0.7088], ["Y", 0.7487, 0.5697, 0.8311], ["O", 0.3294, 0.1672, 0.9651], ["Y", 0.0172, 0.1483, 0.7685], ["Y", 0.4501, 0.35, 0.654], ["O", 0.9725, 0.3375, 0.7635], ["In", 0.8799, 0.5755, 0.6534], ["O", 0.5055, 0.517, 0.6225], ["O", 0.0332, 0.1742, 0.7232], ["O", 0.9831, 0.6394, 0.9087], ["O", 0.189, 0.6078, 0.8219], ["O", 0.8962, 0.9158, 0.9118], ["Y", 0.4577, 0.8635, 0.6511], ["O", 0.1641, 0.3194, 0.6226], ["In", 0.1728, 0.7215, 0.9379], ["O", 0.1576, 0.1037, 0.6772], ["Y", 0.7329, 0.2294, 0.8656], ["O", 0.6647, 0.8494, 0.9655], ["Y", 0.6812, 0.4472, 0.7138], ["O", 0.6356, 0.3862, 0.9064], ["O", 0.2672, 0.2031, 0.7607], ["O", 0.2462, 0.644, 0.9065], ["Y", 0.0997, 0.2446, 0.8458], ["O", 0.653, 0.4563, 0.7832], ["In", 0.5002, 0.3329, 0.9417], ["O", 0.3321, 0.1589, 0.624], ["O", 0.3059, 0.8864, 0.6793], ["O", 0.7589, 0.9684, 0.777], ["O", 0.2293, 0.4486, 0.8658], ["O", 0.5263, 0.0374, 0.6208], ["Y", 0.6925, 0.7345, 0.6541], ["O", 0.5627, 0.8367, 0.8434], ["Y", 0.1402, 0.1032, 0.9349], ["Y", 0.1926, 0.5249, 0.776], ["O", 0.3253, 0.4609, 0.7429], ["O", 0.1876, 0.9594, 0.9066], ["O", 0.8321, 0.1844, 0.9641], ["O", 0.9838, 0.9922, 0.9667], ["O", 0.9848, 0.924, 0.7563], ["Y", 0.4441, 0.3387, 0.8739], ["O", 0.4435, 0.8129, 0.7316], ["O", 0.441, 0.6312, 0.7897], ["O", 0.3194, 0.6588, 0.6228], ["O", 0.3263, 0.6703, 0.9644], ["O", 0.0146, 0.9863, 0.6216], ["Y", 0.4233, 0.4087, 0.7841], ["O", 0.1625, 0.855, 0.9661], ["O", 0.8572, 0.097, 0.8496], ["O", 0.1741, 0.8202, 0.6213], ["O", 0.8303, 0.6799, 0.622], ["In", 0.699, 0.0006, 0.8165], ["Y", 0.393, 0.6163, 0.8366], ["In", 0.1827, 0.9543, 0.6524], ["O", 0.9704, 0.2798, 0.6699], ["In", 0.5829, 0.7872, 0.758], ["O", 0.46, 0.2603, 0.7013], ["Y", 0.8421, 0.4301, 0.9302], ["In", 0.8455, 0.6957, 0.7628], ["O", 0.3322, 0.3205, 0.9146], ["Y", 0.0739, 0.5501, 0.8718], ["In", 0.9879, 0.1183, 0.6498]]}, "structure_after_r2scan": {"lattice_angstrom": [[9.228, 5.328, 0.0], [-9.228, 5.328, 0.0], [0.0, 0.0, 46.7]], "sites_fractional": [["Si", 0.998, 0.4977, 0.5895], ["Si", 0.1705, 0.8303, 0.5873], ["Si", 0.0021, 0.9935, 0.5873], ["Si", 0.1666, 0.3271, 0.5878], ["Si", 0.3278, 0.66, 0.5871], ["Si", 0.3322, 0.1618, 0.5887], ["Si", 0.4992, 0.4991, 0.588], ["Si", 0.661, 0.8328, 0.587], ["Si", 0.5042, 0.0049, 0.5866], ["Si", 0.6666, 0.334, 0.5888], ["Si", 0.8319, 0.6667, 0.588], ["Si", 0.8373, 0.1612, 0.5861], ["C", 0.162, 0.6605, 0.5733], ["C", 0.3333, 0.998, 0.5732], ["C", 0.1656, 0.1614, 0.5735], ["C", 0.3313, 0.4949, 0.5735], ["C", 0.4937, 0.8306, 0.5732], ["C", 0.4982, 0.33, 0.5745], ["C", 0.6646, 0.6654, 0.5738], ["C", 0.8331, 0.9933, 0.573], ["C", 0.6709, 0.1689, 0.5734], ["C", 0.8321, 0.4988, 0.5747], ["C", 0.0005, 0.8278, 0.5736], ["C", 0.0009, 0.3323, 0.5741], ["Si", 0.1659, 0.6657, 0.5333], ["Si", 0.3337, 0.0003, 0.5332], ["Si", 0.1672, 0.1663, 0.5334], ["Si", 0.3334, 0.4994, 0.5333], ["Si", 0.4989, 0.8332, 0.5332], ["Si", 0.5, 0.333, 0.5338], ["Si", 0.6668, 0.6669, 0.5335], ["Si", 0.8339, 0.9989, 0.5331], ["Si", 0.668, 0.1681, 0.5332], ["Si", 0.8338, 0.5002, 0.5338], ["Si", 0.0005, 0.8327, 0.5333], ["Si", 0.001, 0.3344, 0.5336], ["C", 0.1667, 0.5, 0.5195], ["C", 0.3333, 0.8333, 0.5195], ["C", 0.1667, 1.0, 0.5195], ["C", 0.3333, 0.3333, 0.5195], ["C", 0.5, 0.6667, 0.5195], ["C", 0.5, 0.1667, 0.5195], ["C", 0.6667, 0.5, 0.5195], ["C", 0.8333, 0.8333, 0.5195], ["C", 0.6667, 1.0, 0.5195], ["C", 0.8333, 0.3333, 0.5195], ["C", 0.0, 0.6667, 0.5195], ["C", 0.0, 0.1667, 0.5195], ["Si", 0.1667, 0.5, 0.479], ["Si", 0.3333, 0.8333, 0.479], ["Si", 0.1667, 1.0, 0.479], ["Si", 0.3333, 0.3333, 0.479], ["Si", 0.5, 0.6667, 0.479], ["Si", 0.5, 0.1667, 0.479], ["Si", 0.6667, 0.5, 0.479], ["Si", 0.8333, 0.8333, 0.479], ["Si", 0.6667, 1.0, 0.479], ["Si", 0.8333, 0.3333, 0.479], ["Si", 0.0, 0.6667, 0.479], ["Si", 0.0, 0.1667, 0.479], ["C", 0.1667, 0.6667, 0.4655], ["C", 0.3333, 0.0, 0.4655], ["C", 0.1667, 0.1667, 0.4655], ["C", 0.3333, 0.5, 0.4655], ["C", 0.5, 0.8333, 0.4655], ["C", 0.5, 0.3333, 0.4655], ["C", 0.6667, 0.6667, 0.4655], ["C", 0.8333, 0.0, 0.4655], ["C", 0.6667, 0.1667, 0.4655], ["C", 0.8333, 0.5, 0.4655], ["C", 0.0, 0.8333, 0.4655], ["C", 0.0, 0.3333, 0.4655], ["Si", 0.1667, 0.6667, 0.4251], ["Si", 0.3333, 0.0, 0.4251], ["Si", 0.1667, 0.1667, 0.4251], ["Si", 0.3333, 0.5, 0.4251], ["Si", 0.5, 0.8333, 0.4251], ["Si", 0.5, 0.3333, 0.4251], ["Si", 0.6667, 0.6667, 0.4251], ["Si", 0.8333, 0.0, 0.4251], ["Si", 0.6667, 0.1667, 0.4251], ["Si", 0.8333, 0.5, 0.4251], ["Si", 0.0, 0.8333, 0.4251], ["Si", 0.0, 0.3333, 0.4251], ["C", 1.0, 0.5, 0.4117], ["C", 0.1667, 0.8333, 0.4117], ["C", 0.0, 0.0, 0.4117], ["C", 0.1667, 0.3333, 0.4117], ["C", 0.3333, 0.6667, 0.4117], ["C", 0.3333, 0.1667, 0.4117], ["C", 0.5, 0.5, 0.4117], ["C", 0.6667, 0.8333, 0.4117], ["C", 0.5, 1.0, 0.4117], ["C", 0.6667, 0.3333, 0.4117], ["C", 0.8333, 0.6667, 0.4117], ["C", 0.8333, 0.1667, 0.4117], ["Si", 1.0, 0.5, 0.3712], ["Si", 0.1667, 0.8333, 0.3712], ["Si", 0.0, 0.0, 0.3712], ["Si", 0.1667, 0.3333, 0.3712], ["Si", 0.3333, 0.6667, 0.3712], ["Si", 0.3333, 0.1667, 0.3712], ["Si", 0.5, 0.5, 0.3712], ["Si", 0.6667, 0.8333, 0.3712], ["Si", 0.5, 1.0, 0.3712], ["Si", 0.6667, 0.3333, 0.3712], ["Si", 0.8333, 0.6667, 0.3712], ["Si", 0.8333, 0.1667, 0.3712], ["C", 0.1667, 0.6667, 0.3576], ["C", 0.3333, 0.0, 0.3576], ["C", 0.1667, 0.1667, 0.3576], ["C", 0.3333, 0.5, 0.3576], ["C", 0.5, 0.8333, 0.3576], ["C", 0.5, 0.3333, 0.3576], ["C", 0.6667, 0.6667, 0.3576], ["C", 0.8333, 0.0, 0.3576], ["C", 0.6667, 0.1667, 0.3576], ["C", 0.8333, 0.5, 0.3576], ["C", 0.0, 0.8333, 0.3576], ["C", 0.0, 0.3333, 0.3576], ["H", 0.1667, 0.6667, 0.3347], ["H", 0.3333, 0.0, 0.3347], ["H", 0.1667, 0.1667, 0.3347], ["H", 0.3333, 0.5, 0.3347], ["H", 0.5, 0.8333, 0.3347], ["H", 0.5, 0.3333, 0.3347], ["H", 0.6667, 0.6667, 0.3347], ["H", 0.8333, 0.0, 0.3347], ["H", 0.6667, 0.1667, 0.3347], ["H", 0.8333, 0.5, 0.3347], ["H", 0.0, 0.8333, 0.3347], ["H", 0.0, 0.3333, 0.3347], ["Si", 0.005, 0.5058, 0.999], ["Si", 0.1661, 0.8397, 0.9996], ["Si", 0.9979, 0.0024, 0.0001], ["Si", 0.1705, 0.3368, 0.9969], ["Si", 0.334, 0.6699, 0.9982], ["Si", 0.3329, 0.1674, 0.0007], ["Si", 0.502, 0.5034, 0.9988], ["Si", 0.667, 0.8374, 0.0005], ["Si", 0.4978, 0.0028, 0.9997], ["Si", 0.6697, 0.3356, 0.0007], ["Si", 0.8356, 0.6675, 0.9994], ["Si", 0.8346, 0.1731, 0.9986], ["C", 0.1685, 0.6716, 0.0128], ["C", 0.3325, 0.0016, 0.0141], ["C", 0.1662, 0.1688, 0.0133], ["C", 0.3349, 0.5026, 0.0124], ["C", 0.499, 0.835, 0.0131], ["C", 0.5009, 0.3359, 0.013], ["C", 0.6675, 0.669, 0.0128], ["C", 0.8319, 0.0044, 0.0134], ["C", 0.6663, 0.1676, 0.0137], ["C", 0.8358, 0.5014, 0.0136], ["C", 0.9983, 0.8345, 0.0137], ["C", 0.0024, 0.3362, 0.0121], ["Si", 0.1675, 0.668, 0.0533], ["Si", 0.3334, 0.0003, 0.0539], ["Si", 0.1669, 0.1678, 0.0534], ["Si", 0.3339, 0.5007, 0.053], ["Si", 0.4998, 0.8337, 0.0535], ["Si", 0.5003, 0.3342, 0.0536], ["Si", 0.667, 0.6673, 0.0534], ["Si", 0.8334, 0.0015, 0.0536], ["Si", 0.6671, 0.1669, 0.0537], ["Si", 0.8346, 0.5007, 0.0537], ["Si", 0.0, 0.8337, 0.0537], ["Si", 0.0009, 0.334, 0.0529], ["C", 0.1667, 0.5, 0.0673], ["C", 0.3333, 0.8333, 0.0673], ["C", 0.1667, 1.0, 0.0673], ["C", 0.3333, 0.3333, 0.0673], ["C", 0.5, 0.6667, 0.0673], ["C", 0.5, 0.1667, 0.0673], ["C", 0.6667, 0.5, 0.0673], ["C", 0.8333, 0.8333, 0.0673], ["C", 0.6667, 1.0, 0.0673], ["C", 0.8333, 0.3333, 0.0673], ["C", 0.0, 0.6667, 0.0673], ["C", 0.0, 0.1667, 0.0673], ["Si", 0.1667, 0.5, 0.1078], ["Si", 0.3333, 0.8333, 0.1078], ["Si", 0.1667, 1.0, 0.1078], ["Si", 0.3333, 0.3333, 0.1078], ["Si", 0.5, 0.6667, 0.1078], ["Si", 0.5, 0.1667, 0.1078], ["Si", 0.6667, 0.5, 0.1078], ["Si", 0.8333, 0.8333, 0.1078], ["Si", 0.6667, 1.0, 0.1078], ["Si", 0.8333, 0.3333, 0.1078], ["Si", 0.0, 0.6667, 0.1078], ["Si", 0.0, 0.1667, 0.1078], ["C", 0.1667, 0.6667, 0.1213], ["C", 0.3333, 0.0, 0.1213], ["C", 0.1667, 0.1667, 0.1213], ["C", 0.3333, 0.5, 0.1213], ["C", 0.5, 0.8333, 0.1213], ["C", 0.5, 0.3333, 0.1213], ["C", 0.6667, 0.6667, 0.1213], ["C", 0.8333, 0.0, 0.1213], ["C", 0.6667, 0.1667, 0.1213], ["C", 0.8333, 0.5, 0.1213], ["C", 0.0, 0.8333, 0.1213], ["C", 0.0, 0.3333, 0.1213], ["Si", 0.1667, 0.6667, 0.1618], ["Si", 0.3333, 0.0, 0.1618], ["Si", 0.1667, 0.1667, 0.1618], ["Si", 0.3333, 0.5, 0.1618], ["Si", 0.5, 0.8333, 0.1618], ["Si", 0.5, 0.3333, 0.1618], ["Si", 0.6667, 0.6667, 0.1618], ["Si", 0.8333, 0.0, 0.1618], ["Si", 0.6667, 0.1667, 0.1618], ["Si", 0.8333, 0.5, 0.1618], ["Si", 0.0, 0.8333, 0.1618], ["Si", 0.0, 0.3333, 0.1618], ["C", 1.0, 0.5, 0.1751], ["C", 0.1667, 0.8333, 0.1751], ["C", 0.0, 0.0, 0.1751], ["C", 0.1667, 0.3333, 0.1751], ["C", 0.3333, 0.6667, 0.1751], ["C", 0.3333, 0.1667, 0.1751], ["C", 0.5, 0.5, 0.1751], ["C", 0.6667, 0.8333, 0.1751], ["C", 0.5, 1.0, 0.1751], ["C", 0.6667, 0.3333, 0.1751], ["C", 0.8333, 0.6667, 0.1751], ["C", 0.8333, 0.1667, 0.1751], ["Si", 1.0, 0.5, 0.2157], ["Si", 0.1667, 0.8333, 0.2157], ["Si", 0.0, 0.0, 0.2157], ["Si", 0.1667, 0.3333, 0.2157], ["Si", 0.3333, 0.6667, 0.2157], ["Si", 0.3333, 0.1667, 0.2157], ["Si", 0.5, 0.5, 0.2157], ["Si", 0.6667, 0.8333, 0.2157], ["Si", 0.5, 1.0, 0.2157], ["Si", 0.6667, 0.3333, 0.2157], ["Si", 0.8333, 0.6667, 0.2157], ["Si", 0.8333, 0.1667, 0.2157], ["C", 0.1667, 0.6667, 0.2292], ["C", 0.3333, 0.0, 0.2292], ["C", 0.1667, 0.1667, 0.2292], ["C", 0.3333, 0.5, 0.2292], ["C", 0.5, 0.8333, 0.2292], ["C", 0.5, 0.3333, 0.2292], ["C", 0.6667, 0.6667, 0.2292], ["C", 0.8333, 0.0, 0.2292], ["C", 0.6667, 0.1667, 0.2292], ["C", 0.8333, 0.5, 0.2292], ["C", 0.0, 0.8333, 0.2292], ["C", 0.0, 0.3333, 0.2292], ["H", 0.1667, 0.6667, 0.2521], ["H", 0.3333, 0.0, 0.2521], ["H", 0.1667, 0.1667, 0.2521], ["H", 0.3333, 0.5, 0.2521], ["H", 0.5, 0.8333, 0.2521], ["H", 0.5, 0.3333, 0.2521], ["H", 0.6667, 0.6667, 0.2521], ["H", 0.8333, 0.0, 0.2521], ["H", 0.6667, 0.1667, 0.2521], ["H", 0.8333, 0.5, 0.2521], ["H", 0.0, 0.8333, 0.2521], ["H", 0.0, 0.3333, 0.2521], ["O", 0.8444, 0.1455, 0.6203], ["O", 0.29, 0.3728, 0.6821], ["O", 0.1367, 0.5142, 0.7023], ["O", 0.9914, 0.4919, 0.6252], ["O", 0.2071, 0.1099, 0.8611], ["O", 0.9236, 0.3131, 0.8948], ["Y", 0.4658, 0.018, 0.7142], ["In", 0.7224, 0.7154, 0.9392], ["O", 0.5874, 0.0225, 0.6781], ["O", 0.1468, 0.6535, 0.7647], ["O", 0.8083, 0.9049, 0.6739], ["O", 0.8332, 0.6552, 0.9648], ["In", 0.6538, 0.0057, 0.9426], ["O", 0.4958, 0.4322, 0.8336], ["O", 0.0122, 0.5159, 0.9642], ["O", 0.8883, 0.5867, 0.7988], ["O", 0.8398, 0.4329, 0.8529], ["In", 0.9682, 0.7614, 0.8875], ["O", 0.1131, 0.7529, 0.8538], ["Y", 0.7116, 0.8559, 0.8792], ["Y", 0.7211, 0.1918, 0.6501], ["O", 0.8841, 0.5314, 0.734], ["O", 0.4471, 0.6655, 0.6714], ["In", 0.2782, 0.9549, 0.866], ["Y", 0.9198, 0.8912, 0.709], ["Y", 0.9227, 0.3045, 0.714], ["O", 0.4906, 0.0025, 0.965], ["Y", 0.1687, 0.464, 0.6538], ["O", 0.6387, 0.8326, 0.6211], ["O", 0.662, 0.0122, 0.9002], ["In", 0.1184, 0.7143, 0.8077], ["O", 0.5102, 0.5049, 0.963], ["O", 0.974, 0.7321, 0.6822], ["O", 0.6885, 0.1783, 0.813], ["O", 0.5646, 0.6562, 0.9079], ["O", 0.1582, 0.2775, 0.804], ["O", 0.2475, 0.927, 0.7326], ["O", 0.7967, 0.3708, 0.6829], ["O", 0.1836, 0.3421, 0.9626], ["Y", 0.3318, 0.5052, 0.9298], ["Y", 0.7697, 0.3218, 0.7763], ["In", 0.2392, 0.212, 0.7149], ["O", 0.6811, 0.2146, 0.7349], ["O", 0.6735, 0.3356, 0.9657], ["Y", 0.1201, 0.7004, 0.718], ["O", 0.4799, 0.1218, 0.8621], ["In", 0.1976, 0.9504, 0.7733], ["O", 0.8092, 0.7302, 0.8577], ["O", 0.6429, 0.5052, 0.6741], ["O", 0.6689, 0.3397, 0.6242], ["O", 0.7014, 0.6945, 0.7333], ["In", 0.3608, 0.5694, 0.7097], ["Y", 0.7413, 0.5382, 0.8344], ["O", 0.3324, 0.1623, 0.9658], ["Y", 0.9959, 0.1087, 0.7702], ["Y", 0.4332, 0.3256, 0.6548], ["O", 0.9635, 0.3058, 0.7638], ["In", 0.8493, 0.5407, 0.6536], ["O", 0.499, 0.5007, 0.6227], ["O", 0.9997, 0.1259, 0.7246], ["O", 0.9706, 0.5951, 0.9093], ["O", 0.1836, 0.5673, 0.8227], ["O", 0.8896, 0.876, 0.9114], ["Y", 0.4296, 0.8418, 0.6501], ["O", 0.163, 0.3136, 0.6226], ["In", 0.1687, 0.7075, 0.9372], ["O", 0.119, 0.0542, 0.6806], ["Y", 0.7214, 0.2054, 0.8685], ["O", 0.665, 0.8398, 0.965], ["Y", 0.6583, 0.4058, 0.7148], ["O", 0.631, 0.3284, 0.9052], ["O", 0.2415, 0.1589, 0.7609], ["O", 0.239, 0.618, 0.9065], ["Y", 0.0853, 0.2088, 0.8484], ["O", 0.6227, 0.4226, 0.7684], ["In", 0.505, 0.318, 0.9411], ["O", 0.3291, 0.154, 0.6234], ["O", 0.2808, 0.85, 0.6808], ["O", 0.7471, 0.9396, 0.7793], ["O", 0.2348, 0.4145, 0.8666], ["O", 0.5206, 0.0249, 0.6209], ["Y", 0.6547, 0.6994, 0.6533], ["O", 0.5547, 0.8058, 0.8426], ["Y", 0.1479, 0.049, 0.9353], ["Y", 0.1828, 0.4847, 0.7767], ["O", 0.3113, 0.4199, 0.7433], ["O", 0.1835, 0.8996, 0.9068], ["O", 0.8265, 0.182, 0.9634], ["O", 0.9894, 0.9993, 0.966], ["O", 0.9753, 0.8788, 0.7591], ["Y", 0.4268, 0.2918, 0.8736], ["O", 0.4404, 0.7752, 0.7318], ["O", 0.4367, 0.5907, 0.7893], ["O", 0.3091, 0.643, 0.6215], ["O", 0.328, 0.6668, 0.9633], ["O", 0.0108, 0.978, 0.6219], ["Y", 0.4038, 0.3626, 0.7831], ["O", 0.1625, 0.8536, 0.9648], ["O", 0.8418, 0.0696, 0.8495], ["O", 0.186, 0.8224, 0.6216], ["O", 0.8227, 0.6689, 0.623], ["In", 0.6804, 0.9848, 0.8172], ["Y", 0.3915, 0.5805, 0.8367], ["In", 0.145, 0.9078, 0.6563], ["O", 0.9601, 0.2586, 0.6704], ["In", 0.5788, 0.7559, 0.7593], ["O", 0.4406, 0.2205, 0.7008], ["Y", 0.8476, 0.384, 0.9319], ["In", 0.8294, 0.6513, 0.7618], ["O", 0.33, 0.2872, 0.9151], ["Y", 0.0711, 0.5159, 0.8728], ["In", 0.9709, 0.0925, 0.6516]]}, "definitions": "The barrier for holes is the channel's valence edge less the insulator's, and that for electrons is the insulator's conduction edge less the channel's. By our own rule, the glass's valence edge passes over one filled level for every 20 anions, which in oxides usually puts it 0.2 to 0.7 eV under the highest, and with nitrogen can put it further. Its conduction edge passes over up to as many empty levels that are spread over fewer than ten atoms.", "run_times": ["r²SCAN and HSE06 on the channel's crystal (8 atoms): 8 s on 16 vCPUs (Intel Xeon).", "melt, quench and vibrations of the glass with PET-MAD, 6 runs (105 atoms): 2,393 to 2,905 s each on 4 vCPUs (AMD EPYC).", "r²SCAN relaxation of the glass in the DFT code, 6 runs (105 atoms): 129 to 949 s each on 16 vCPUs (AMD EPYC, Intel Xeon).", "levels of the glass in the DFT code, once with HSE06 and twice with dielectric-dependent PBE0, 6 runs (105 atoms): 216 to 539 s each on 16 vCPUs (AMD EPYC, Intel Xeon).", "melt and quench of the insulator on the channel with PET-MAD, 10 runs (280 atoms): 913 to 1,660 s each on 16 vCPUs (AMD EPYC, Intel Xeon).", "r²SCAN relaxation of the stack in the DFT code, 10 runs (376 atoms): 301 to 794 s each on 16 vCPUs (Intel Xeon)."]}